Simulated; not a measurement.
{"formula": "Ba2Sr2Au3", "space_group": "I2_13", "property": "relaxed structure and formation energy", "method": {"name": "r²SCAN", "program": "dft", "known_error": "On alloys and other crystals with few anions or none in our tests, it missed measured formation enthalpies by 0.05 eV per atom and volumes by 1.5% on average. Its competing phases and elements may have used any of our builds. Put on one zero, their energies agreed within 0.13 meV per atom in nine of ten, but about one magnetic run in fifty ended in another state."}, "notes": ["A learned potential took the relaxation's first steps, and DFT finished it. No distortion of lower symmetry was looked for, except any that an order of spins or orbitals brings, so the crystal may be unstable against one.", "The values with spin–orbit coupling rest on a further run, with no atom moved. All the others leave it out.", "The hull is built from a list of measured and predicted phases of these elements, in the same method. Most of those were relaxed by a learned potential and then loosely by DFT, which in a few left the potential's cell as it was.", "In our tests the cohesive energies of 22 transition metals missed by 0.4 eV per atom on average, and a compound carries its elements' errors in proportion.", "The states at the Fermi level are averaged over about 0.1 eV.", "The formation energy is relative to bcc Ba, fcc Sr (ferromagnetic in r²SCAN, unlike the real metal; the moments lower that metal by about 8 meV per Sr atom) and fcc Au.", "Our list of phases has no other structure of this formula, so none was compared."], "values": {"formation_energy_eV_per_atom": -0.698, "energy_above_hull_meV_per_atom": 24, "cohesive_energy_eV_per_atom": 3.26, "band_gap_eV": 0.0, "states_at_fermi_level_per_eV_per_atom": 0.65, "unenhanced_sommerfeld_coefficient_mJ_per_K2_per_mol_of_atoms": 1.54, "density_g_per_cm3": 7.21, "volume_Å3_per_atom": 34.25, "magnetic_order": "none", "formation_energy_with_spin_orbit_eV_per_atom": -0.698, "band_gap_with_spin_orbit_eV": 0.0, "states_at_fermi_level_with_spin_orbit_per_eV_per_atom": 0.64, "dimensions_of_bonding": 3, "is_polar": false, "nearest_neighbours_Å": {"Ba–Au": 3.2, "Sr–Au": 3.24}, "neighbours": {"Ba": "6 Au (3 at 3.20 and 3 at 3.72 Å) and 3 Ba at 3.88 Å", "Sr": "6 Au (3 at 3.24 and 3 at 3.55 Å) and 3 Sr at 3.88 Å", "Au": "4 Ba (2 at 3.20 and 2 at 3.72 Å) and 4 Sr (2 at 3.24 and 2 at 3.55 Å)"}, "lowest_mixture_of_other_formulas": [{"formula": "Ba2Sr3Au4", "space_group": "P2_1/c", "share_of_atoms": 0.818, "formation_energy_eV_per_atom": -0.75, "structure_is_from": "Alexandria"}, {"formula": "Ba5SrAu3", "space_group": "P2/m", "share_of_atoms": 0.117, "formation_energy_eV_per_atom": -0.569, "structure_is_from": "Alexandria"}, {"formula": "Ba3Au2", "space_group": "R-3", "share_of_atoms": 0.065, "formation_energy_eV_per_atom": -0.657, "structure_is_from": "the Materials Project"}], "energy_above_that_mixture_meV_per_atom": 24}, "structure": {"cell": {"a": 9.861}, "sites": [["Ba", "8a", 0.3136, 0.3136, 0.3136], ["Sr", "8a", 0.064, 0.064, 0.064], ["Au", "12b", 0.365, 0, 0.25]], "relaxed_in": "r²SCAN", "before_relaxation": {"source": "a calculated one from the Alexandria database", "space_group": "I2_13", "cell": {"a": 9.954}, "sites": [["Ba", "8a", 0.3143, 0.3143, 0.3143], ["Sr", "8a", 0.0645, 0.0645, 0.0645], ["Au", "12b", 0.3637, 0, 0.25]]}}, "notes_on_the_results": {"notes": ["The relaxed crystal is itself among the listed phases, one from Alexandria.", "No lower state came from starting with parallel spins."]}, "run_times": {"relaxation_and_ground_state": ["The learned potential PET-MAD, first guess at the structure, which DFT may not use (14 atoms): 14 s on 4 vCPUs (AMD EPYC).", "r²SCAN single point, 5 runs (14 atoms): from 11 s (4×4×4 k-mesh, light settings) to 22 s (6×6×6 k-mesh) on 4 vCPUs (AMD EPYC), summing to 91 s.", "r²SCAN relaxation (14 atoms, 5×5×5 k-mesh, 4 steps): 13 s on 16 vCPUs (AMD EPYC).", "r²SCAN single point with band energies (14 atoms, 5×5×5 k-mesh, bands at 35 k-points): 18 s on 16 vCPUs (AMD EPYC).", "r²SCAN single point with density of states (14 atoms, 4×4×4 k-mesh, 8×8×8 k-mesh for the density of states): 14 s on 16 vCPUs (AMD EPYC).", "r²SCAN+SOC single point with density of states (14 atoms, 4×4×4 k-mesh, 8×8×8 k-mesh for the density of states): 49 s on 16 vCPUs (AMD EPYC).", "Together these used 32 vCPU-minutes."]}}